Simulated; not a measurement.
{"formula": "Cd7ZnTe8", "space_group": "F-43m", "property": "point defect", "of": {"defect": "Te on Cd's site", "site": ["Cd", "4a", 0, 0, 0]}, "method": {"name": "HSE06 supercell at one k-point, with the atoms held where r²SCAN+rVV10 left them after a search in PBEsol, and corrected for its size", "program": "VASP 6.6.1, with our DFT code for the band gap and the permittivities, and pydefect 0.10.1 for the correction", "known_error": "This sort of defect wasn't checked systematically, but donors' levels deeper than 0.1 eV were 0.3 eV from measured ones on average, and anion vacancies' 0.5 eV."}, "notes": ["The remaining notes are on the crystal's structure and ground state.", "Without spin–orbit coupling, a narrow gap in r²SCAN+rVV10 of a compound of Sb, Te, Hg or Tl can be too wide as well as too narrow.", "With spin–orbit coupling a gap in r²SCAN+rVV10 is usually too narrow, so it needn't be nearer the real one than the gap without."], "caution": "Some of these results are doubtful; see the notes after them.", "structure": {"cell": {"a": 12.924}, "sites": [["Cd", "4a", 0, 0, 0], ["Cd", "24g", 0.0015, 0.25, 0.25], ["Zn", "4b", 0.5, 0.5, 0.5], ["Te", "16e", 0.3804, 0.3804, 0.3804], ["Te", "16e", 0.8749, 0.8749, 0.8749]], "relaxed_in": "r²SCAN+rVV10", "starting_structure": "an ordered model of a disordered alloy, made by putting other elements into a structure from the Materials Project or the Crystallography Open Database and relaxing it with the learned potential PET-OMat"}, "values": {"host_band_gap_eV": 1.61, "stable_charges": [2, 1, 0], "further_charges_may_be_stable": true, "transition_levels": [{"charges": "+2/+1", "above_valence_band_eV": 0.22, "below_conduction_band_eV": 1.39}, {"charges": "+1/0", "above_valence_band_eV": 0.53, "below_conduction_band_eV": 1.07}]}, "ground_state": {"method": "r²SCAN+rVV10", "program": "our DFT code", "energy_above_hull_meV_per_atom": 7, "magnetic_order": "none"}, "notes_on_the_results": {"notes": ["Charges from +4 to 0 were calculated, in a supercell of 64 atoms whose images lie 12.9 Å apart. There, at one mean-value k-point, away from Γ, VASP relaxed 18 defect structures with PBEsol, and then, with r²SCAN+rVV10, the best at each charge that the defect held. A relaxation stops, often at its first step in the second functional, once it is predicted to gain under 4 meV more in the first or 8 meV in the second, and that gain is counted. One that runs out of steps may have up to 50 meV left. The size correction (after Kumagai and Oba) uses a static permittivity of 10.5. Of two sites it is on the one that is lowest at a charge of +4, by 0.05 eV in PBEsol. Its other charges were started only there, and on another site its levels may differ.", "VASP then ran HSE06 on three of the defect's structures and on the perfect cell, with the atoms held. Those are the states that were stable in r²SCAN or might become so, and the hybrid hasn't tested any other charge. The valence-band top is the perfect cell's highest level, moved by r²SCAN's step from its k-point to the true top, and the gap of 1.6 eV is HSE06's by our DFT code. These values leave out spin–orbit coupling, which narrows the ground state's gap by 0.26 eV.", "As the Fermi level rises through the gap, the defect's charge goes from +2 to +1, then 0. (+2/+1) lies 0.22 eV above the valence-band top and 1.39 eV below the conduction-band bottom. (+1/0) lies 0.53 eV above the valence-band top and 1.07 eV below the conduction-band bottom. No negative state was found to be stable in the gap.", "Counting from the valence-band top, the study from r²SCAN+rVV10's energies, in the same gap, has (+2/+1) at 0.15 eV; (+1/0) at 0.57 eV.", "At a charge of +2, it has 4 Te at 2.88 to 2.97 Å, where Cd had 4 Te at 2.80 Å. At a charge of +1, with one unpaired electron and 82% of the atoms' spin on two Te, it has 4 Te at 2.92 to 3.35 Å, where Cd had 4 Te at 2.80 Å, and lies 0.8 Å off the site. At a charge of 0, it has 3 Te at 2.92 Å, where Cd had 4 Te at 2.80 Å, and lies 1.1 Å off the site.", "No run was made at a negative charge, since the search stops where PBEsol shows no level of the defect's own for more electrons, so such a state isn't ruled out. That near the valence-band top, and at so high a charge, (+2/+1) may not lie in the gap at all, given the error of the correction for the cell's size.", "Places off the site weren't searched at a charge of +4, and so small an ion may lie lower at one. Only the nearest neighbours are listed, so longer bonds may be left out.", "The remaining notes are on the crystal's structure and ground state.", "The ground state's band edges weren't searched for again with spin–orbit coupling, so its gap with that may be too wide."]}, "run_times": {"this_property": ["Our DFT code, r²SCAN single point, 2 runs (16 atoms): 9 s (16 k-points) and 15 s (4×4×4 k-mesh) on 4 vCPUs (AMD EPYC).", "Our DFT code, r²SCAN single point with band energies, 3 runs (16 atoms): from 8 s (16 k-points, bands at 2 k-points) to 26 s (16 k-points, bands at 22 k-points) on 4 vCPUs (AMD EPYC), summing to 53 s.", "Our DFT code, HSE06 single point (16 atoms, 3×3×3 k-mesh): 67 s on 16 vCPUs (AMD EPYC).", "Our DFT code, r²SCAN DFPT Γ-point phonons, permittivity and Born charges with their ground state (16 atoms, 4×4×4 k-mesh, 4×4×4 k-mesh for the density and further k-points of its own for the field's response): 3.0 min on 16 vCPUs (AMD EPYC).", "pydefect, finite-size charge corrections, 17 runs: 2 to 3 s each on 4 vCPUs, summing to 36 s.", "Its runs, timed or not, include those on the perfect crystal, and the semilocal search for the defect's structures."]}}